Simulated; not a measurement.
{"formula": "PdCu2Ga3", "space_group": "Pmc2_1", "property": "plasma frequency and Fermi velocity", "method": {"name": "r²SCAN", "program": "The DFT code and BoltzTraP2 26.3.1", "known_error": "In our tests on 28 metals, its plasma frequencies missed the measured ones by 13% in the median and were mostly too high, most of all in the magnets Fe and FeSn, at 1.7 and 2.6 times the measured."}, "notes": ["BoltzTraP2 interpolated the bands from 3757 irreducible k-points. The sums over the Fermi surface are at 300 K, without spin–orbit coupling. The plasma frequency is Drude's, unscreened. All electrons are taken to have one mean free path λ, which isn't calculated. Correlations that make electrons heavier are left out."], "structure": {"cell": {"a": 3.944, "b": 8.359, "c": 5.164}, "sites": [["Pd", "2a", 0, 0.0933, 0], ["Cu", "2a", 0, 0.2359, 0.4821], ["Cu", "2b", 0.5, 0.4429, 0.548], ["Ga", "2a", 0, 0.4095, 0.867], ["Ga", "2b", 0.5, 0.0948, 0.667], ["Ga", "2b", 0.5, 0.2628, 0.1721]], "relaxed_in": "r²SCAN", "starting_structure": "a calculated one from the Alexandria database"}, "values": {"plasma_frequency_eV": 5.6, "rms_fermi_velocity_1e5_m_per_s": 8.63, "resistivity_times_mean_free_path_1e-16_ohm_m2": 14.6, "lowest_plasma_frequency_eV": 4.41, "highest_plasma_frequency_eV": 6.92, "resistivity_times_mean_free_path_along_best_axis_1e-16_ohm_m2": 11.1, "resistivity_times_mean_free_path_along_worst_axis_1e-16_ohm_m2": 19.7}, "ground_state": {"method": "r²SCAN", "program": "dft", "energy_above_hull_meV_per_atom": 54, "magnetic_order": "none"}, "notes_on_the_results": {"notes": ["The plasma frequency is 6.92 eV along a, 5.17 along c and 4.41 along b, with a root mean square of 5.60. On their own k-mesh, these sums have 0.23 states per eV and atom at the Fermi level.", "The resistivity times λ is 11.1 × 10⁻¹⁶ Ω m² along a, 15.3 along c and 19.7 along b, with a harmonic mean of 14.6."]}, "run_times": {"this_property": ["r²SCAN single point with band energies, 13 runs (12 atoms, 240 k-points): from 20 s (bands at 90 k-points) to 1.7 min (bands at 939 k-points) on 16 vCPUs, summing to 11 min.", "BoltzTraP2, band interpolation and Boltzmann transport, 4 runs (12 atoms, 8 bands): from 11 s (90 irreducible k-points) to 18 s (1,368 irreducible k-points) on 4 vCPUs (Intel Xeon), summing to 52 s.", "BoltzTraP2, band interpolation and Boltzmann transport (12 atoms, 8 bands, 3,757 irreducible k-points): 50 s on 32 vCPUs (AMD EPYC).", "Together these used 3.5 vCPU-hours."]}}